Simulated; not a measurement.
{"formula": "Nb14WSb", "space_group": "Cmmm", "property": "orbital make-up of the electronic states", "method": {"name": "r²SCAN, with Löwdin's projections of the states", "program": "our DFT code", "known_error": "In our tests on 61 crystals, our DFT code and VASP agreed within 0.05 eV on a centre and 1 point on a share nine times in ten, but another choice of orbitals often changes a share by 10 to 60% of itself, and typically moves a centre by 0.1 eV, or by 0.3 for an early metal's d and 0.7 for a metal's p."}, "notes": ["Our DFT code projects the states on free atoms' orbitals, made orthogonal by Löwdin's method, and our own script averages over energy, so counts and shares are approximate.", "A shell's centre is the mean energy of the middle 80% of its filled states, over all its element's atoms, and its marks are the means around their 10% and 90% points. Its count includes its share of the bonds, so a formally empty shell has one too.", "Energies are from the Fermi level, and states are counted down to −17 eV. A shell may have gaps between its marks, so its centre is a mean and needn't be a level. Weight in a distant band can pull a mark far out, and the centre too.", "Densities of states are of both spins, and are converged to about 5%, except beside narrow peaks and in dips. Those at the Fermi level are averaged over about 0.1 eV, so beside a steep edge they take in its tail.", "The rest of the states lies in shells that aren't named, such as most elements' outer s, or in no orbital, as between the atoms. Most metals' empty p shells aren't projected on, so their neighbours' counts and shares take in part of that weight.", "These states are calculated without spin–orbit coupling, which would split Sb 5p and W 5d."], "values": {"filled_shells": {"Nb 4d": {"electrons_per_atom": 4.3, "centre_eV": -1.74, "lower_mark_eV": -3.5, "upper_mark_eV": -0.4}, "W 5d": {"electrons_per_atom": 4.9, "centre_eV": -2.02, "lower_mark_eV": -3.7, "upper_mark_eV": -0.6}, "Sb 5s": {"electrons_per_atom": 1.4, "centre_eV": -10.92, "lower_mark_eV": -11.2, "upper_mark_eV": -7.4}, "Sb 5p": {"electrons_per_atom": 3.4, "centre_eV": -4.45, "lower_mark_eV": -5.7, "upper_mark_eV": -1.7}}, "states_at_the_fermi_level_per_eV_per_atom": 1.0, "mean_states_per_eV_per_atom_in_ranges_from_the_fermi_level": {"−1.5 to 0 eV": 1.35, "−0.3 to 0 eV": 1.26, "0 to 0.3 eV": 0.8, "0 to 1.5 eV": 0.64}, "shares_at_the_fermi_level_percent": {"Nb 4d": 81, "W 5d": 3, "Sb 5p": 1, "the rest": 14}, "states_at_the_fermi_level_per_eV_per_atom_of_its_element": {"Nb 4d": 0.92, "W 5d": 0.51, "Sb 5s": 0.068, "Sb 5p": 0.16}}, "structure": {"cell": {"a": 6.688, "b": 9.252, "c": 9.319}, "sites": [["Nb", "2a", 0, 0, 0], ["Nb", "2b", 0.5, 0, 0], ["Nb", "4e", 0.25, 0.25, 0], ["Nb", "4f", 0.25, 0.25, 0.5], ["Nb", "8n", 0, 0.246, 0.253], ["Nb", "8o", 0.2628, 0, 0.2495], ["W", "2c", 0.5, 0, 0.5], ["Sb", "2d", 0, 0, 0.5]], "relaxed_in": "r²SCAN", "starting_structure": "a calculated one from the Alexandria database"}, "ground_state": {"method": "r²SCAN", "program": "our DFT code", "energy_above_hull_meV_per_atom": 46, "magnetic_order": "none"}, "notes_on_the_results": {"notes": ["Within 1.5 eV of the Fermi level the density of states, per eV and atom and averaged over about 0.1 eV, is highest (1.59) at −1.35 eV. Within 1.5 eV of the Fermi level it is lowest (0.52) at +1.20 eV."]}, "run_times": {"this_property": ["Our DFT code, r²SCAN single point with density of states (16 atoms, 196 k-points, 1,008-point k-mesh for the density of states): 76 s on 16 vCPUs (Intel Xeon)."]}}